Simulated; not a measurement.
{"formula": "Rb6Cu2O5", "space_group": "Cm", "property": "band gap", "method": {"name": "HSE06, without phonons or spin–orbit coupling", "program": "dft", "known_error": "In our tests on nine magnetic oxides of copper, HSE06's gap was always wider than the measured one, by 1.4 eV on average."}, "notes": ["Excitations within a partly filled d shell can absorb light far below this gap.", "The remaining notes are on the crystal's structure and ground state.", "r²SCAN binds monovalent Cu in oxides too weakly against divalent Cu and the metal, by about 0.1 eV for each Cu atom in our test against measurement. So it makes Cu₂O unstable against CuO and Cu, though the real one is stable.", "r²SCAN can choose the wrong magnetic order, or give one to a crystal that really has none."], "caution": "The crystal's structure or ground state is in some doubt; see the notes after the results.", "structure": {"cell": {"a": 7.072, "b": 11.809, "c": 6.799, "beta": 93.7}, "sites": [["Rb", "2a", 0, 0, 0], ["Rb", "2a", 0.2912, 0, 0.6251], ["Rb", "4b", 0.1368, 0.2902, 0.7936], ["Rb", "4b", 0.148, 0.2643, 0.2982], ["Cu", "2a", 0.4399, 0, 0.1339], ["Cu", "2a", 0.8417, 0, 0.5005], ["O", "2a", 0.6017, 0, 0.3597], ["O", "4b", 0.3333, 0.128, 0.0136], ["O", "4b", 0.4358, 0.3581, 0.5614]], "relaxed_in": "r²SCAN", "starting_structure": "a calculated one from the Open Quantum Materials Database"}, "values": {"band_gap_eV": 2.75, "gap_type": "direct", "valence_top_at": "Γ", "conduction_bottom_at": "Γ", "least_direct_gap_eV": 2.75, "sizes_of_the_largest_moments_within_atomic_spheres_μB": {"Cu": 0.65, "O": 0.18}}, "ground_state": {"method": "r²SCAN", "program": "dft", "energy_above_hull_meV_per_atom": 35, "band_gap_eV": 0.94, "magnetic_order": "ferromagnetic", "kind_of_order_is_decided_in_this_method": false}, "notes_on_the_results": {"notes": ["Both edges belong to the minority spin.", "The remaining notes are on the crystal's structure and ground state.", "The magnetic order is undecided, since the lowest states are too close to rank with confidence.", "The gap depends on the order: in r²SCAN and on the same k-points, another state, with opposed spins and no net moment, has a gap that is 0.07 eV wider."]}, "run_times": {"this_property": ["HSE06 single point with band energies (13 atoms, 3×3×3 k-mesh, bands at 11 k-points, spin-polarised): 60 s on 16 vCPUs (Intel Xeon)."]}}